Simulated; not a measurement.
{"formula": "La6Ni2Ge", "space_group": "Immm", "property": "electric field gradients and quadrupole couplings", "method": {"name": "r²SCAN", "program": "our DFT code", "known_error": "In our tests on 74 crystals, 83 quadrupole couplings of various elements lay typically 10% from the measured ones, and within 25% four times in five, though small ones can be far off."}, "notes": ["The gradients are for atoms at rest. Vzz is the tensor's principal value of largest size. A coupling is the size of eQVzz/h, for the isotope's tabulated quadrupole moment Q (Stone, IAEA, INDC(NDS)-0833, 2021). A site's number counts its element's sites in the structure's order."], "caution": "Some of these results are doubtful; see the notes after them.", "structure": {"cell": {"a": 9.148, "b": 10.595, "c": 10.634}, "sites": [["La", "8l", 0, 0.2986, 0.2089], ["La", "8m", 0.1979, 0, 0.1695], ["La", "8n", 0.2962, 0.3245, 0], ["Ni", "4g", 0, 0.1287, 0], ["Ni", "4i", 0, 0, 0.3755], ["Ge", "2b", 0, 0.5, 0.5], ["Ge", "2d", 0.5, 0, 0.5]], "relaxed_in": "r²SCAN", "starting_structure": "a calculated one from the Alexandria database"}, "values": {"sites": {"La1": {"Vzz_1e21_V_per_m2": 12.3, "asymmetry": 0.89, "Vzz_axis": "along a", "isotope": "139La", "quadrupole_coupling_size_MHz": 61.3, "highest_NQR_line_MHz": 12.0}, "La2": {"Vzz_1e21_V_per_m2": -8.03, "asymmetry": 0.07, "Vzz_axis": "towards a neighbouring Ni", "isotope": "139La", "quadrupole_coupling_size_MHz": 40.0, "highest_NQR_line_MHz": 8.56}, "La3": {"Vzz_1e21_V_per_m2": -8.47, "asymmetry": 0.37, "Vzz_axis": "at 27° to its shortest bond (to Ni)", "isotope": "139La", "quadrupole_coupling_size_MHz": 42.2, "highest_NQR_line_MHz": 8.92}, "Ni1": {"Vzz_1e21_V_per_m2": 4.59, "asymmetry": 0.22, "isotope": "61Ni", "quadrupole_coupling_size_MHz": 18.0, "highest_NQR_line_MHz": 9.06}, "Ni2": {"Vzz_1e21_V_per_m2": -6.04, "asymmetry": 0.84, "isotope": "61Ni", "quadrupole_coupling_size_MHz": 23.7, "highest_NQR_line_MHz": 13.2}, "Ge1": {"Vzz_1e21_V_per_m2": -8.58, "asymmetry": 0.54, "isotope": "73Ge", "quadrupole_coupling_size_MHz": 40.7, "highest_NQR_line_MHz": 6.62}, "Ge2": {"Vzz_1e21_V_per_m2": -6.33, "asymmetry": 0.29, "isotope": "73Ge", "quadrupole_coupling_size_MHz": 30.0, "highest_NQR_line_MHz": 4.97}}}, "ground_state": {"method": "r²SCAN", "program": "our DFT code", "energy_above_hull_meV_per_atom": 76, "magnetic_order": "none"}, "notes_on_the_results": {"notes": ["The gradient at Ni1 and Ni2 is less sure than the known error says. In our repeats of gradients over 0.3 × 10²¹ V/m² that passed our other checks, our DFT code's and VASP's sizes differed by over a quarter at 17 of 48 sites of Ni and 12 of 44 of Ir, against 4% of all others.", "At Ni1, Ni2, Ge1 and Ge2, a coarser mesh of k-points may change the gradient by up to a quarter, or by 0.04 × 10²¹ V/m² where it is small.", "Where the asymmetry is near 1, Vzz's sign and axis say little."]}, "run_times": {"this_property": ["Our DFT code, r²SCAN single point with electric field gradients, 2 runs (18 atoms): 37 s (192 k-points) and 58 s (360 k-points) on 16 vCPUs (Intel Xeon)."]}}